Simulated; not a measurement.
{"formula": "LiPu2Br6", "space_group": "P-31m", "property": "band gap", "method": {"name": "HSE06, without phonons or spin–orbit coupling", "program": "dft", "known_error": "We have no test on such magnets, and in our tests on four magnetic dioxides of actinides HSE06 missed the measured gap by 0.3 eV on average."}, "notes": ["The least direct gap is taken within one spin.", "HSE06 with spin–orbit coupling isn't set up here for magnets.", "Spin–orbit coupling, which is left out, splits a partly filled f shell, and may change this gap markedly.", "The remaining notes are on the crystal's structure and ground state.", "A partly filled 5f shell has several states in r²SCAN, and a calculation can end in one that is up to 0.1 eV per atom above the lowest, with another gap and another ranking of the magnetic orders. In our tests, r²SCAN's volumes for metals with moments on plutonium ran from 6% too small to 10% too large. In our tests, r²SCAN put plutonium's dihalides, Pu₂Cl₅ and Pu₂Br₅ 50 to 150 meV per atom below mixtures of the metal and the trihalide. That is doubtful, since a study of the phase diagram of Pu and PuCl₃ found no lower chloride (Los Alamos report LADC-5728).", "The ground state's moments on plutonium are the spins alone, without the orbital moments that spin–orbit coupling brings. The real moments on plutonium, and their order, may be quite different, and in many such metals they vanish.", "DFT can miss strong correlation in the 5f bands of plutonium, so the real states at the Fermi level may be quite different.", "Without a U, r²SCAN+rVV10 can turn an insulating oxide or halide with moments into a metal.", "r²SCAN+rVV10 can give a metal moments that are too large, or that the real one lacks, and can choose the wrong order."], "caution": "The crystal's structure or ground state is in some doubt; see the notes after the results.", "values": {"band_gap_eV": 0.26, "gap_type": "indirect", "valence_top_at": "L", "conduction_bottom_at": "M", "least_direct_gap_eV": 0.29, "least_direct_gap_at": "L", "band_gap_with_spin_orbit_eV": null}, "structure": {"cell": {"a": 7.312, "c": 6.232}, "sites": [["Li", "1a", 0, 0, 0], ["Pu", "2c", "1/3", "2/3", 0], ["Br", "6k", 0.319, 0, 0.2499]], "relaxed_in": "r²SCAN+rVV10", "starting_structure": "a calculated one from the Alexandria database"}, "ground_state": {"method": "r²SCAN+rVV10", "program": "dft", "energy_above_hull_meV_per_atom": 37, "band_gap_eV": 0.0, "band_gap_with_spin_orbit_eV": 0.0, "magnetic_order": "ferromagnetic", "kind_of_order_is_decided_in_this_method": false}, "notes_on_the_results": {"notes": ["Both edges belong to the majority spin.", "The remaining notes are on the crystal's structure and ground state.", "The magnetic order is undecided, since the lowest states are too close to rank with confidence.", "A distortion to a lower symmetry strains the crystal by up to 0.4%, which is averaged out in the structure that is given."]}, "run_times": {"this_property": ["HSE06 single point with band energies, 2 runs (9 atoms, 64 k-points, spin-polarised): 7.3 min (bands at 12 k-points) and 7.8 min (bands at 5 k-points) on 16 vCPUs.", "HSE06 single point with band energies (9 atoms, 64 k-points, bands at 12 k-points, spin-polarised): 24 min on 32 vCPUs (Intel Xeon).", "PBEsol+U single point, 2 runs (9 atoms, 8 k-points, spin-polarised): 11 to 22 s each on 4 vCPUs (Intel Xeon).", "PBEsol+U search for the lowest filling of the orbitals (9 atoms, 8 k-points, spin-polarised, light settings): 1.7 min on 4 vCPUs (Intel Xeon).", "Together these used 17 vCPU-hours."]}}